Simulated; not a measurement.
{"formula": "MgCd4Se5", "space_group": "R3m", "property": "Seebeck coefficient against doping and temperature", "of": {"carriers": "electrons"}, "method": {"name": "Boltzmann equation at a constant relaxation time, on HSE06's bands with spin–orbit coupling, as our own script fitted them to its levels and r²SCAN's", "program": "The DFT code and BoltzTraP2 26.3.1", "known_error": "In our only tests with gaps over 1 eV in r²SCAN, on three oxides and TiCoSb, whose gaps reach 2.2 eV, it fell short of all 14 measured coefficients, typically by a third. Our checks add no k-points between the lines that a note describes, so a value can occasionally be off by several times what they show, above all where many bands cross near an edge, as in a supercell."}, "notes": ["Each mass is that of one parabolic band with as many electrons and the same conductivity or Seebeck coefficient.", "The values without an axis are for grains of all orientations side by side.", "While one sign of carrier conducts, the coefficient depends on how the relaxation time changes with energy, and not on its length. The second set of values has scattering in proportion to the density of states, which in doped crystals missed measurements by more, nearly always falling short, and sometimes had the wrong sign.", "The highest power factor is sought among the dopings of 10¹⁷ to 10²¹ per cm³ that give the coefficient the carriers' own sign, and leave the Fermi level within 0.5 eV of the gap.", "Doping only moves the Fermi level in the static crystal's bands, which is crude at 10²¹ per cm³. Phonon drag and polarons are left out, and whether the crystal can be so doped or so heated isn't calculated.", "The remaining notes are on the crystal's structure and ground state.", "The gap in r²SCAN+rVV10 is typically 20 to 30% too narrow, by our tests."], "caution": "Some of these results are doubtful; see the notes after them.", "values": {"net_doping_per_cm3": [1e+18, 1e+19, 1e+20, 1e+21], "seebeck_coefficient_microvolt_per_K": {"300 K": [-239, -85, -21, null], "600 K": [-328, -149, -41, null], "900 K": [-383, -196, -61, null]}, "seebeck_coefficient_with_scattering_by_density_of_states_microvolt_per_K": {"300 K": [-192, -51, -2, null], "600 K": [-275, -101, -9, null], "900 K": [-325, -140, -19, null]}, "seebeck_coefficient_by_axis_microvolt_per_K": {"a": {"300 K": [-239, -85, -24, null], "600 K": [-328, -150, -47, null], "900 K": [-385, -198, -69, null]}, "c": {"300 K": [-238, -84, -14, null], "600 K": [-327, -148, -26, null], "900 K": [-380, -191, -40, null]}}, "conductivity_over_relaxation_time_1e18_per_ohm_m_s": {"300 K": [0.2, 1.9, 13, null], "600 K": [0.19, 1.8, 13, null], "900 K": [0.17, 1.7, 12, null]}, "conductivity_over_relaxation_time_by_axis_1e18_per_ohm_m_s": {"a": {"300 K": [0.21, 1.9, 14, null], "600 K": [0.19, 1.8, 13, null], "900 K": [0.18, 1.7, 13, null]}, "c": {"300 K": [0.19, 1.8, 11, null], "600 K": [0.18, 1.7, 11, null], "900 K": [0.16, 1.5, 9.9, null]}}, "undoped_seebeck_coefficient_microvolt_per_K": {"900 K": -728}, "undoped_seebeck_coefficient_with_scattering_by_density_of_states_microvolt_per_K": {"900 K": -923}, "undoped_seebeck_coefficient_by_axis_microvolt_per_K": {"a": {"900 K": -658}, "c": {"900 K": -900}}, "undoped_conductivity_over_relaxation_time_1e18_per_ohm_m_s": {"900 K": 0.00016}, "undoped_conductivity_over_relaxation_time_by_axis_1e18_per_ohm_m_s": {"a": {"900 K": 0.00017}, "c": {"900 K": 0.00014}}, "undoped_carriers_of_each_sign_per_cm3": {"900 K": 790000000000000.0}, "fermi_level_above_the_conduction_band_bottom_eV": {"300 K": [0.0, 0.11, 0.46, null], "600 K": [-0.06, 0.09, 0.45, null], "900 K": [-0.15, 0.06, 0.44, null]}, "conductivity_mass_in_electron_masses": {"300 K": [0.14, 0.15, 0.22, null], "600 K": [0.15, 0.16, 0.22, null], "900 K": [0.16, 0.17, 0.23, null]}, "seebeck_mass_in_electron_masses": {"300 K": [0.13, 0.14, 0.15, null], "600 K": [0.14, 0.14, 0.15, null], "900 K": [0.14, 0.14, 0.15, null]}, "highest_power_factor_over_relaxation_time_1e10_W_per_m_K2_s": {"300 K": 1.5, "600 K": 3.9, "900 K": 6.9}, "doping_at_that_power_factor_per_cm3": {"300 K": 4e+18, "600 K": 1e+19, "900 K": 2e+19}, "seebeck_coefficient_at_that_power_factor_microvolt_per_K": {"300 K": -132, "600 K": -137, "900 K": -142}, "gap_of_these_bands_eV": 1.64}, "structure": {"cell": {"a": 4.292, "c": 52.504}, "sites": [["Mg", "3a", 0, 0, 0], ["Cd", "3a", 0, 0, 0.1998], ["Cd", "3a", 0, 0, 0.3982], ["Cd", "3a", 0, 0, 0.6005], ["Cd", "3a", 0, 0, 0.7991], ["Se", "3a", 0, 0, 0.1495], ["Se", "3a", 0, 0, 0.3478], ["Se", "3a", 0, 0, 0.5503], ["Se", "3a", 0, 0, 0.7488], ["Se", "3a", 0, 0, 0.9512]], "relaxed_in": "r²SCAN+rVV10", "starting_structure": "a calculated one from the Alexandria database"}, "ground_state": {"method": "r²SCAN+rVV10", "program": "dft", "energy_above_hull_meV_per_atom": 7, "magnetic_order": "none"}, "notes_on_the_results": {"notes": ["The bands are r²SCAN's, corrected by a fit to HSE06's own levels at 34 k-points. Near the edges the fit misses a point that is left out of it by about 2 meV, on average.", "The bands have a gap of 1.64 eV, against a gap of 1.22 eV in r²SCAN with spin–orbit coupling.", "The sums count the calculated bands' states within 1.2 eV of the band edges, with BoltzTraP2's limit on the Fermi function's argument (fd._FD_XMAX) set to 60. For the second set, our script finds the mean squared velocity at each energy in bins of 0.005 meV, on up to eight randomly shifted k-meshes.", "BoltzTraP2 interpolated the bands from 424 k-points that symmetry leaves distinct, and misses further points near the edges by about 1 meV. The crystal's lattice planes lie up to 17.5 Å apart, so each k-point near a band edge was put on a line of 16 across the zone, at right angles to those planes. As a check, the sums were repeated with lines of half as many, and with a Fourier series that is smoother from one line to the next, each time with other random shifts. That changes the given tables of Seebeck coefficients and conductivities by 1% or less, with a coefficient's size taken as at least 86 μV/K and at most 500.", "The undoped values hang on the gap, and the coefficient above all on the assumption that electrons and holes have the same relaxation time. At 900 K they hold only for a perfect crystal, since a real one's defects can outnumber so few carriers. At 300 and 600 K so few carriers cross the gap that they aren't given.", "A null Seebeck coefficient at one doping is where the Fermi level would lie over 0.5 eV beyond the gap, which wasn't calculated."]}, "run_times": {"this_property": ["r²SCAN single point, 2 runs (10 atoms): 8 s (49 k-points) and 16 s (169 k-points) on 4 vCPUs (AMD EPYC).", "r²SCAN single point with band energies, 2 runs (10 atoms, 49 k-points): 11 s (bands at 3 k-points) and 13 s (bands at 28 k-points) on 4 vCPUs (AMD EPYC).", "r²SCAN+SOC single point with band energies, 9 runs (10 atoms, 49 k-points): from 14 s (bands at 4 k-points) to 2.1 min (bands at 92 k-points) on 16 vCPUs, summing to 9.5 min.", "r²SCAN+SOC single point with band energies (10 atoms, 49 k-points, bands at 3 k-points): 40 s on 4 vCPUs (AMD EPYC).", "Gaussian-process model of a hybrid's correction to the bands, 3 runs: 1 to 2 s each on 4 vCPUs (AMD EPYC), summing to 4 s.", "HSE06+SOC single point with band energies, 3 runs (10 atoms, 16 k-points, light settings): from 2.1 min (bands at 9 k-points) to 2.4 min (bands at 12 k-points) on 32 vCPUs (AMD EPYC), summing to 6.8 min.", "BoltzTraP2, band interpolation and Boltzmann transport, 3 runs (10 atoms, 26 bands): from 46 s to 61 s (both of those: 424 irreducible k-points) on 4 vCPUs (AMD EPYC), summing to 2.6 min.", "Together these used 6.4 vCPU-hours."]}}